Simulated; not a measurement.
{"material": "In₀.₁₈₇₅Al₀.₃₁₂₅Ga₀.₅N/GaN on GaN(10−10)", "family": "junctions of wurtzite nitrides and oxides", "design": {"substrate": "GaN", "face": "10-10", "first": "In0.1875Al0.3125Ga0.5N", "second": "GaN"}, "junction": "In₀.₁₈₇₅Al₀.₃₁₂₅Ga₀.₅N/GaN on GaN(10−10)", "substrate": "GaN", "face": "10-10", "method": "VASP. Each layer is strained to the substrate's lattice and relaxed in r²SCAN+rVV10. Its band edges are HSE06's, plus the shift that spin–orbit coupling gives the valence edge in r²SCAN. A superlattice of the two, relaxed in r²SCAN, lines them up. An alloy's conduction edge is the centre of its lowest unfolded valley.", "check_against_measurements": {"summary": "Against ten measured wurtzite junctions, all with GaN or ZnO as one side, changes in the barrier for holes were worse than predicting none. That comes from ScAlN on GaN, which missed a second-hand value (Jin et al., 2020, as quoted by Lonergan et al., 2026) by 0.79 eV. Our DFT code gives the same barrier within 0.01, and the cause is unchecked. Scandium was left out of these rules after that was seen. The other nine missed by 0.07 on average, where their measured barriers average only 0.11 and none is over 0.25, so they miss the bar too. Of four barriers for electrons, two came out at about half the measured value, and one at over twice it. Larger barriers are unchecked, and the gaps weren't scored.", "properties": {"barrier for electrons": {"bar": "missed, with only four measured junctions against the six needed, which were 0.18 eV off on barriers that average 0.33", "least_change_taken_as_resolved": "0.35 eV"}, "barrier for holes": {"bar": "missed, with an error in a change of 0.25 eV, or 0.09 without one junction with scandium, where predicting no change has 0.17 and the bar is half of that", "least_change_taken_as_resolved": "0.35 eV"}}, "failed": {"barrier for holes, counting one junction with scandium, which was then left out of the family": "an error in a change of 0.25 eV, against a bar of 0.09 and 0.17 for predicting no change"}}, "limits": "The atoms are at rest and the interfaces abrupt. Each layer is taken as coherent and uniform, whether or not it could be grown so. This method's gaps are mostly too small, by up to about 0.3 eV in cubic III–V compounds, 0.5 in cubic II–VI ones and 0.9 in ZnO, so it can close a narrow gap that is really open. An alloy's small cell can split its top valence bands without any strain, which lifts its valence edge. The small cell also mixes the valleys, so the conduction edge can lie 0.3 eV above the cell's lowest level, and is then uncertain by about 0.1. ", "definition": "A barrier is the step in energy that a carrier meets in passing from the first layer into the second, as the mean of the superlattice's two interfaces. For electrons it is the second layer's conduction edge less the first's, and for holes the first layer's valence edge less the second's.", "barriers_eV": {"HSE06": {"electrons": 0.156, "holes": -0.113}, "HSE06 with spin–orbit coupling": {"electrons": 0.156, "holes": -0.112}}, "alignment_as_calculated": "of type II, with electrons in the first layer and holes in the second, whose edges lie 3.07 eV apart, though its smaller barrier is near enough to zero for the method's error to change the type", "first_layer": {"material": "In0.1875Al0.3125Ga0.5N", "cell": "one special quasirandom structure of 32 atoms", "unstrained_a_by_Vegards_law_A": 3.224, "mean_strain_in_plane_percent": -0.98, "strain_along_growth_axis_percent": 0.74, "mean_tensile_stress_in_plane_GPa": -4.0, "mean_bond_lengths_A": {"Al–N": 1.901, "Ga–N": 1.952, "In–N": 2.097}, "band_gap_eV": {"HSE06": 3.181, "HSE06 with spin–orbit coupling": 3.178}, "HSE06_valleys_above_conduction_edge_eV": {"Γ": [0.0], "U": [2.15, 2.17, 2.13], "M": [2.85, 3.14, 2.97], "K": [2.96]}, "r2SCAN_splitting_of_top_two_valence_bands_by_strain_and_the_cells_low_symmetry_eV": 0.018, "structure_before_relaxing": {"cell_A": [[10.362, 0.0, 0.0], [0.0, 6.364, 0.0], [0.0, -3.182, 5.617]], "symbols": ["In", "N", "Ga", "N", "Al", "N", "Ga", "N", "Al", "N", "Ga", "N", "Al", "N", "Ga", "N", "Ga", "N", "Al", "N", "Al", "N", "Ga", "N", "Ga", "N", "In", "N", "In", "N", "Ga", "N"], "positions_A": [[1.295, 0.0, 1.872], [3.238, 0.0, 1.872], [3.886, 1.591, 0.936], [0.648, 1.591, 0.936], [1.295, -1.591, 4.681], [3.238, -1.591, 4.681], [3.886, 0.0, 3.745], [0.648, 0.0, 3.745], [1.295, 3.182, 1.872], [3.238, 3.182, 1.872], [3.886, 4.773, 0.936], [0.648, 4.773, 0.936], [1.295, 1.591, 4.681], [3.238, 1.591, 4.681], [3.886, 3.182, 3.745], [0.648, 3.182, 3.745], [6.476, 0.0, 1.872], [8.419, 0.0, 1.872], [9.067, 1.591, 0.936], [5.829, 1.591, 0.936], [6.476, -1.591, 4.681], [8.419, -1.591, 4.681], [9.067, 0.0, 3.745], [5.829, 0.0, 3.745], [6.476, 3.182, 1.872], [8.419, 3.182, 1.872], [9.067, 4.773, 0.936], [5.829, 4.773, 0.936], [6.476, 1.591, 4.681], [8.419, 1.591, 4.681], [9.067, 3.182, 3.745], [5.829, 3.182, 3.745]]}, "structure_after_relaxing": {"cell_A": [[10.362, 0.0, 0.0], [0.0, 6.364, 0.0], [0.0, -3.182, 5.625]], "symbols": ["In", "N", "Ga", "N", "Al", "N", "Ga", "N", "Al", "N", "Ga", "N", "Al", "N", "Ga", "N", "Ga", "N", "Al", "N", "Al", "N", "Ga", "N", "Ga", "N", "In", "N", "In", "N", "Ga", "N"], "positions_A": [[1.31, 0.05, 1.887], [3.412, 0.009, 1.882], [3.915, 1.6, 0.909], [0.549, 1.73, 0.849], [1.253, -1.579, 4.707], [3.152, -1.593, 4.716], [3.88, -0.036, 3.763], [0.653, -0.002, 3.888], [1.305, 3.164, 1.854], [3.198, 3.145, 1.876], [3.86, 4.743, 0.942], [0.836, 4.657, 0.851], [1.318, 1.583, 4.677], [3.234, 1.581, 4.681], [3.816, 3.204, 3.738], [0.74, 3.192, 3.725], [6.436, 0.008, 1.896], [8.408, 0.126, 1.929], [9.013, 1.609, 0.935], [5.866, 1.596, 0.866], [6.47, -1.599, 4.675], [8.387, -1.604, 4.733], [9.067, -0.015, 3.761], [5.812, -0.139, 3.723], [6.439, 3.167, 1.905], [8.377, 3.055, 1.942], [9.089, 4.757, 0.951], [5.805, 4.76, 1.044], [6.434, 1.608, 4.676], [8.527, 1.608, 4.58], [9.116, 3.198, 3.734], [5.754, 3.328, 3.708]]}}, "second_layer": {"material": "GaN", "cell": "four atoms", "unstrained_a_by_Vegards_law_A": 3.182, "mean_strain_in_plane_percent": 0.0, "strain_along_growth_axis_percent": -0.0, "mean_tensile_stress_in_plane_GPa": 0.0, "mean_bond_lengths_A": {"Ga–N": 1.947}, "band_gap_eV": {"HSE06": 3.224, "HSE06 with spin–orbit coupling": 3.222}, "HSE06_valleys_above_conduction_edge_eV": {"Γ": [-0.0], "U": [2.18, 2.18, 2.18], "K": [3.11], "M": [3.15, 3.15, 3.15]}, "r2SCAN_splitting_of_top_two_valence_bands_eV": 0.004, "structure_before_relaxing": {"cell_A": [[5.181, 0.0, 0.0], [0.0, 3.182, 0.0], [0.0, -1.591, 2.756]], "symbols": ["Ga", "N", "Ga", "N"], "positions_A": [[1.295, 0.0, 1.837], [3.238, 0.0, 1.837], [3.886, 1.591, 0.919], [0.648, 1.591, 0.919]]}, "structure_after_relaxing": {"cell_A": [[5.181, 0.0, 0.0], [0.0, 3.182, 0.0], [0.0, -1.591, 2.756]], "symbols": ["Ga", "N", "Ga", "N"], "positions_A": [[1.291, 0.0, 1.837], [3.243, 0.0, 1.837], [3.881, 1.591, 0.919], [0.652, 1.591, 0.919]]}}, "superlattice_before_relaxing": {"cell_A": [[10.362, 0.0, 0.0], [0.0, 6.364, 0.0], [0.0, 0.0, 22.273]], "symbols": ["In", "N", "Ga", "N", "Al", "N", "Ga", "N", "Al", "N", "Ga", "N", "Al", "N", "Ga", "N", "Ga", "N", "Al", "N", "Al", "N", "Ga", "N", "Ga", "N", "In", "N", "In", "N", "Ga", "N", "In", "N", "Ga", "N", "Al", "N", "Ga", "N", "Al", "N", "Ga", "N", "Al", "N", "Ga", "N", "Ga", "N", "Al", "N", "Al", "N", "Ga", "N", "Ga", "N", "In", "N", "In", "N", "Ga", "N", "Ga", "N", "Ga", "N", "Ga", "N", "Ga", "N", "Ga", "N", "Ga", "N", "Ga", "N", "Ga", "N", "Ga", "N", "Ga", "N", "Ga", "N", "Ga", "N", "Ga", "N", "Ga", "N", "Ga", "N", "Ga", "N", "Ga", "N", "Ga", "N", "Ga", "N", "Ga", "N", "Ga", "N", "Ga", "N", "Ga", "N", "Ga", "N", "Ga", "N", "Ga", "N", "Ga", "N", "Ga", "N", "Ga", "N", "Ga", "N", "Ga", "N", "Ga", "N"], "positions_A": [[1.31, 0.05, 1.887], [3.412, 0.009, 1.882], [3.915, 1.6, 0.909], [0.549, 1.73, 0.849], [1.253, 4.785, 4.707], [3.152, 4.771, 4.716], [3.88, 6.328, 3.763], [0.653, 6.362, 3.888], [1.305, 3.164, 1.854], [3.198, 3.145, 1.876], [3.86, 4.743, 0.942], [0.836, 4.657, 0.851], [1.318, 1.583, 4.677], [3.234, 1.581, 4.681], [3.816, 3.204, 3.738], [0.74, 3.192, 3.725], [6.436, 0.008, 1.896], [8.408, 0.126, 1.929], [9.013, 1.609, 0.935], [5.866, 1.596, 0.866], [6.47, 4.765, 4.675], [8.387, 4.76, 4.733], [9.067, 6.349, 3.761], [5.812, 6.225, 3.723], [6.439, 3.167, 1.905], [8.377, 3.055, 1.942], [9.089, 4.757, 0.951], [5.805, 4.76, 1.044], [6.434, 1.608, 4.676], [8.527, 1.608, 4.58], [9.116, 3.198, 3.734], [5.754, 3.328, 3.708], [1.31, 3.232, 7.512], [3.412, 3.191, 7.508], [3.915, 4.782, 6.534], [0.549, 4.912, 6.474], [1.253, 1.603, 10.333], [3.152, 1.589, 10.341], [3.88, 3.146, 9.388], [0.653, 3.18, 9.513], [1.305, 6.346, 7.479], [3.198, 6.327, 7.502], [3.86, 1.561, 6.567], [0.836, 1.475, 6.476], [1.318, 4.765, 10.302], [3.234, 4.763, 10.306], [3.816, 0.022, 9.364], [0.74, 0.01, 9.351], [6.436, 3.19, 7.522], [8.408, 3.308, 7.554], [9.013, 4.791, 6.56], [5.866, 4.778, 6.492], [6.47, 1.583, 10.301], [8.387, 1.578, 10.359], [9.067, 3.167, 9.386], [5.812, 3.043, 9.349], [6.439, 6.349, 7.53], [8.377, 6.237, 7.568], [9.089, 1.575, 6.576], [5.805, 1.578, 6.67], [6.434, 4.79, 10.302], [8.527, 4.79, 10.206], [9.116, 0.016, 9.359], [5.754, 0.146, 9.333], [1.291, 0.0, 13.088], [3.243, -0.0, 13.088], [3.881, 1.591, 12.169], [0.652, 1.591, 12.169], [1.291, 4.773, 15.843], [3.243, 4.773, 15.843], [3.881, 6.364, 14.925], [0.652, 0.0, 14.925], [1.291, 3.182, 18.599], [3.243, 3.182, 18.599], [3.881, 4.773, 17.68], [0.652, 4.773, 17.681], [1.291, 1.591, 21.355], [3.243, 1.591, 21.355], [3.881, 3.182, 20.436], [0.652, 3.182, 20.436], [1.291, 3.182, 13.088], [3.243, 3.182, 13.088], [3.881, 4.773, 12.169], [0.652, 4.773, 12.169], [1.291, 1.591, 15.843], [3.243, 1.591, 15.843], [3.881, 3.182, 14.925], [0.652, 3.182, 14.925], [1.291, 0.0, 18.599], [3.243, -0.0, 18.599], [3.881, 1.591, 17.68], [0.652, 1.591, 17.681], [1.291, 4.773, 21.355], [3.243, 4.773, 21.355], [3.881, 6.364, 20.436], [0.652, -0.0, 20.436], [6.472, 0.0, 13.088], [8.424, -0.0, 13.088], [9.062, 1.591, 12.169], [5.833, 1.591, 12.169], [6.472, 4.773, 15.843], [8.424, 4.773, 15.843], [9.062, 6.364, 14.925], [5.833, 0.0, 14.925], [6.472, 3.182, 18.599], [8.424, 3.182, 18.599], [9.062, 4.773, 17.68], [5.833, 4.773, 17.681], [6.472, 1.591, 21.355], [8.424, 1.591, 21.355], [9.062, 3.182, 20.436], [5.833, 3.182, 20.436], [6.472, 3.182, 13.088], [8.424, 3.182, 13.088], [9.062, 4.773, 12.169], [5.833, 4.773, 12.169], [6.472, 1.591, 15.843], [8.424, 1.591, 15.843], [9.062, 3.182, 14.925], [5.833, 3.182, 14.925], [6.472, 0.0, 18.599], [8.424, -0.0, 18.599], [9.062, 1.591, 17.68], [5.833, 1.591, 17.681], [6.472, 4.773, 21.355], [8.424, 4.773, 21.355], [9.062, 6.364, 20.436], [5.833, -0.0, 20.436]]}, "superlattice_after_relaxing": {"cell_A": [[10.362, 0.0, 0.0], [0.0, 6.364, 0.0], [0.0, 0.0, 22.273]], "symbols": ["In", "N", "Ga", "N", "Al", "N", "Ga", "N", "Al", "N", "Ga", "N", "Al", "N", "Ga", "N", "Ga", "N", "Al", "N", "Al", "N", "Ga", "N", "Ga", "N", "In", "N", "In", "N", "Ga", "N", "In", "N", "Ga", "N", "Al", "N", "Ga", "N", "Al", "N", "Ga", "N", "Al", "N", "Ga", "N", "Ga", "N", "Al", "N", "Al", "N", "Ga", "N", "Ga", "N", "In", "N", "In", "N", "Ga", "N", "Ga", "N", "Ga", "N", "Ga", "N", "Ga", "N", "Ga", "N", "Ga", "N", "Ga", "N", "Ga", "N", "Ga", "N", "Ga", "N", "Ga", "N", "Ga", "N", "Ga", "N", "Ga", "N", "Ga", "N", "Ga", "N", "Ga", "N", "Ga", "N", "Ga", "N", "Ga", "N", "Ga", "N", "Ga", "N", "Ga", "N", "Ga", "N", "Ga", "N", "Ga", "N", "Ga", "N", "Ga", "N", "Ga", "N", "Ga", "N", "Ga", "N", "Ga", "N"], "positions_A": [[1.307, 0.027, 1.902], [3.416, -0.007, 1.895], [3.911, 1.606, 0.958], [0.553, 1.743, 0.929], [1.257, 4.786, 4.727], [3.154, 4.773, 4.725], [3.883, 6.324, 3.772], [0.66, 6.361, 3.91], [1.307, 3.174, 1.9], [3.204, 3.17, 1.893], [3.912, 4.746, 0.945], [0.775, 4.637, 0.901], [1.321, 1.584, 4.696], [3.24, 1.582, 4.687], [3.82, 3.211, 3.751], [0.743, 3.195, 3.759], [6.451, -0.006, 1.882], [8.418, 0.122, 1.94], [9.027, 1.619, 0.981], [5.847, 1.605, 0.955], [6.476, 4.768, 4.68], [8.39, 4.763, 4.75], [9.074, 6.349, 3.775], [5.817, 6.213, 3.71], [6.45, 3.196, 1.896], [8.381, 3.071, 1.962], [9.031, 4.759, 0.901], [5.878, 4.766, 0.903], [6.434, 1.609, 4.656], [8.531, 1.609, 4.602], [9.119, 3.204, 3.751], [5.758, 3.345, 3.698], [1.306, 3.229, 7.543], [3.411, 3.193, 7.506], [3.916, 4.78, 6.534], [0.554, 4.904, 6.49], [1.28, 1.568, 10.311], [3.167, 1.587, 10.295], [3.881, 3.162, 9.382], [0.654, 3.171, 9.558], [1.307, 6.342, 7.477], [3.202, 6.326, 7.493], [3.869, 1.562, 6.571], [0.831, 1.478, 6.493], [1.281, 4.785, 10.32], [3.197, 4.766, 10.298], [3.819, 0.007, 9.349], [0.735, 0.0, 9.332], [6.443, 3.196, 7.526], [8.417, 3.322, 7.584], [9.02, 4.789, 6.571], [5.867, 4.776, 6.49], [6.455, 1.579, 10.273], [8.365, 1.571, 10.282], [9.069, 3.186, 9.422], [5.817, 3.066, 9.353], [6.442, 6.341, 7.528], [8.379, 6.219, 7.589], [9.08, 1.573, 6.606], [5.82, 1.579, 6.665], [6.473, 4.791, 10.342], [8.581, 4.79, 10.356], [9.116, -0.01, 9.379], [5.759, 0.12, 9.331], [1.293, 0.01, 13.07], [3.239, 0.016, 13.076], [3.882, 1.585, 12.12], [0.65, 1.568, 12.094], [1.288, 4.772, 15.823], [3.242, 4.771, 15.834], [3.88, 6.367, 14.915], [0.65, 0.001, 14.904], [1.289, 3.182, 18.578], [3.24, 3.181, 18.601], [3.878, 4.774, 17.68], [0.65, 4.778, 17.666], [1.263, 1.624, 21.383], [3.224, 1.594, 21.399], [3.876, 3.169, 20.443], [0.648, 3.185, 20.404], [1.287, 3.163, 13.043], [3.235, 3.159, 13.07], [3.832, 4.77, 12.167], [0.705, 4.785, 12.124], [1.29, 1.59, 15.825], [3.239, 1.59, 15.839], [3.878, 3.176, 14.91], [0.652, 3.179, 14.892], [1.286, 0.004, 18.603], [3.238, 0.001, 18.609], [3.875, 1.59, 17.678], [0.654, 1.588, 17.663], [1.323, 4.753, 21.337], [3.274, 4.771, 21.368], [3.874, 6.378, 20.453], [0.656, 0.008, 20.459], [6.462, 0.017, 13.104], [8.422, 0.001, 13.074], [9.051, 1.582, 12.124], [5.851, 1.585, 12.083], [6.467, 4.771, 15.837], [8.422, 4.771, 15.829], [9.06, 6.366, 14.911], [5.831, 0.014, 14.938], [6.467, 3.177, 18.596], [8.419, 3.167, 18.569], [9.057, 4.775, 17.672], [5.832, 4.775, 17.682], [6.481, 1.597, 21.384], [8.443, 1.599, 21.432], [9.058, 3.162, 20.402], [5.823, 3.163, 20.433], [6.464, 3.157, 13.096], [8.427, 3.176, 13.063], [9.118, 4.776, 12.193], [5.762, 4.771, 12.317], [6.471, 1.591, 15.858], [8.422, 1.592, 15.821], [9.061, 3.179, 14.906], [5.831, 3.166, 14.933], [6.469, 0.007, 18.601], [8.424, 0.019, 18.577], [9.066, 1.592, 17.648], [5.825, 1.591, 17.684], [6.438, 4.773, 21.314], [8.364, 4.776, 21.185], [9.06, 6.394, 20.414], [5.823, 0.024, 20.439]]}, "run_times": ["r²SCAN+rVV10 relaxation of a strained layer in VASP, 2 runs (4 to 32 atoms): 87 to 1,643 s each on 16 vCPUs (AMD EPYC, Intel Xeon).", "r²SCAN and HSE06 levels of a strained layer in VASP, 2 runs (4 to 32 atoms): 257 to 2,220 s each on 16 vCPUs (AMD EPYC, Intel Xeon).", "r²SCAN levels of a strained layer, without and with spin–orbit coupling, in VASP, 2 runs (4 to 32 atoms): 47 to 1,061 s each on 16 vCPUs (AMD EPYC).", "r²SCAN relaxation of the superlattice in VASP (128 atoms): 3,182 s on 60 vCPUs (AMD EPYC)."]}